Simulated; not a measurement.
{"formula": "BaGdAgSe2S", "space_group": "Cmcm", "property": "orbital make-up of the electronic states", "method": {"name": "r²SCAN+rVV10, with Löwdin's projections of the states", "program": "our DFT code", "known_error": "In our tests on 61 crystals, our DFT code and VASP agreed within 0.05 eV on a centre and 1 point on a share nine times in ten, but another choice of orbitals often changes a share by 10 to 60% of itself, and typically moves a centre by 0.1 eV, or by 0.3 for an early metal's d and 0.7 for a metal's p."}, "notes": ["Our DFT code projects the states on free atoms' orbitals, made orthogonal by Löwdin's method, and our own script averages over energy, so counts and shares are approximate.", "A shell's centre is the mean energy of the middle 80% of its filled states, over all its element's atoms, and its marks are the means around their 10% and 90% points. Its count includes its share of the bonds, so a formally empty shell has one too.", "r²SCAN puts Gd's filled 4f states about 3 eV too high, and its empty ones too low.", "Energies are from the valence-band top, and states are counted down to −12 eV, or −17 for Ba 5p, Gd 5d, Se 4p and S 3p. A shell may have gaps between its marks, so its centre is a mean and needn't be a level. Weight in a distant band can pull a mark far out, and the centre too.", "The shares of the highest filled and the lowest empty state are means over any states that are degenerate with them. Those within 0.3 eV can differ, since a flatter band nearby can outweigh that state.", "The rest of the states lies in shells that aren't named, such as most elements' outer s, or in no orbital, as between the atoms. Most metals' empty p shells aren't projected on, so their neighbours' counts and shares take in part of that weight.", "The empty d shell of Ba is projected on for the shares, and not for the counts.", "The d shells of Ba and Gd are wide enough to take in part of the neighbours' states, so their weight in the filled states can be too high.", "These states are calculated without spin–orbit coupling, which would split Ba 5p, Gd 4f and Se 4p.", "The remaining notes are on the crystal's structure and ground state.", "The gap in r²SCAN+rVV10 is typically 20 to 30% too narrow, by our tests.", "r²SCAN+rVV10 can choose the wrong magnetic order, or give one to a crystal that really has none."], "values": {"filled_shells": {"Ag 4d": {"electrons_per_atom": 9.8, "centre_eV": -3.88, "lower_mark_eV": -4.7, "upper_mark_eV": -1.5}, "Ba 5p": {"electrons_per_atom": 6.0, "centre_eV": -12.66, "lower_mark_eV": -13.4, "upper_mark_eV": -11.8}, "Gd 5d": {"electrons_per_atom": 1.9, "centre_eV": null, "lower_mark_eV": null, "upper_mark_eV": -1.1}, "Gd 4f": {"electrons_per_atom": 7.1, "centre_eV": -4.73, "lower_mark_eV": -4.8, "upper_mark_eV": -4.6}, "Se 4p": {"electrons_per_atom": 5.0, "centre_eV": -1.93, "lower_mark_eV": -3.9, "upper_mark_eV": -0.6}, "S 3p": {"electrons_per_atom": 5.0, "centre_eV": -2.74, "lower_mark_eV": -4.7, "upper_mark_eV": -0.8}}, "shares_within_0.3_eV_of_the_valence_band_top_percent": {"Se 4p": 54, "S 3p": 24, "Ag 4d": 14, "Gd 4f": 3, "Gd 5d": 2, "Ba 5d": 1, "the rest": 3}, "shares_within_0.3_eV_of_the_conduction_band_bottom_percent": {"Gd 5d": 46, "Ba 5d": 31, "Gd 4f": 7, "Se 4p": 4, "Ag 4d": 3, "S 3p": 2, "the rest": 6}, "shares_of_the_highest_filled_state_percent": {"Se 4p": 51, "S 3p": 30, "Ag 4d": 15, "Gd 4f": 3, "the rest": 2}, "shares_of_the_lowest_empty_state_percent": {"Gd 5d": 49, "Ba 5d": 35, "Ag 4d": 4, "Se 4p": 3, "S 3p": 2, "the rest": 7}}, "structure": {"cell": {"a": 4.24, "b": 13.964, "c": 10.488}, "sites": [["Ag", "4c", 0, 0.4722, 0.25], ["Ba", "4c", 0, 0.741, 0.25], ["Gd", "4a", 0, 0, 0], ["Se", "8f", 0, 0.3603, 0.0507], ["S", "4c", 0, 0.0738, 0.25]], "relaxed_in": "r²SCAN+rVV10", "starting_structure": "a calculated one from the Open Quantum Materials Database"}, "ground_state": {"method": "r²SCAN+rVV10", "program": "our DFT code", "energy_above_hull_meV_per_atom": 0, "magnetic_order": "antiferromagnetic"}, "notes_on_the_results": {"notes": ["Part of Gd 5d lies far down, among the s bands, which pull its lower mark down to −11.4 eV, and can pull its centre too, which comes out at −3.31 eV, so neither is given as a value.", "The highest energy at which Ba 5p holds most of the states is −12.43 eV, with no empty range between that and the next filled states."]}, "run_times": {"this_property": ["Our DFT code, r²SCAN+rVV10 single point with density of states, 2 runs (24 atoms, 36 k-points, 336-point k-mesh for the density of states, spin-polarised): 3.0 to 3.5 min each on 16 vCPUs (AMD EPYC).", "Of these, the runs added for the analysis of the shells (methods run: r²SCAN+rVV10) used 55 vCPU-minutes.", "Of these, the runs added for the analysis of the band edges (methods run: r²SCAN+rVV10) used 47 vCPU-minutes.", "A calculation may also rest on runs that weren't added for it."]}}